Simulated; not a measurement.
{"formula": "YbPdIn2", "space_group": "Cmcm", "property": "dilute substitutional solute", "of": {"solute": "Ni"}, "method": {"name": "r²SCAN supercell, relaxed in a fixed cell and corrected for its strain", "program": "dft", "known_error": "In pure non-magnetic metals, plain r²SCAN missed 22 measured heats of solution by 0.13 eV on average and up to 0.5, 32 changes of volume by 0.6 Å³ and up to 3.8, with transition metals' the worst, and 18 bindings with a vacancy by 0.07 eV and up to 0.2, and all three heats at saturation were 0.3 to 0.7 eV too high; no compound was checked."}, "notes": ["One atom of Ni took the place of one of Pd or In or Yb in a supercell of 48 atoms that repeats every 10.3 Å, and the atoms were relaxed in the fixed cell. Each of three unlike sites was calculated.", "The values leave out spin–orbit coupling.", "The remaining notes are on the crystal's structure and ground state.", "r²SCAN binds trivalent Yb too weakly, by about 0.6 eV for each Yb atom beyond its usual error, and divalent YbCl₂ by 0.4, in our tests against measurement. It also puts Yb's filled 4f levels too high, which narrows the gap of a compound of divalent Yb or closes it."], "caution": "Some of these results are doubtful; see the notes after them.", "structure": {"cell": {"a": 4.442, "b": 10.342, "c": 7.767}, "sites": [["Yb", "4c", 0, 0.0681, 0.25], ["Pd", "4c", 0, 0.784, 0.25], ["In", "8f", 0, 0.3576, 0.0519]], "relaxed_in": "r²SCAN", "starting_structure": "a calculated one from the Materials Project"}, "values": {"replaces": "Pd", "heat_of_solution_from_its_element_eV": -0.14, "chemical_potential_of_the_replaced_atom_for_that_heat_from_its_element_eV": -1.17, "heat_of_solution_at_saturation_eV": 0.02, "change_of_volume_Å3_per_solute_atom": -5.9}, "ground_state": {"method": "r²SCAN", "program": "dft", "energy_above_hull_meV_per_atom": 0, "magnetic_order": "none"}, "notes_on_the_results": {"notes": ["Its heat of solution on Pd is −0.14 eV, counted from ferromagnetic fcc Ni (space group Fm-3m), so dissolving it gives off heat. That is for the growth of the host that favours the solute most, with a chemical potential, counted from the element at 0 K, of −1.17 eV for Pd, in equilibrium with solid YbIn₂ from the Materials Project. The heat would be 0.94 eV on In and 1.51 eV on Yb, in the growth that favours each. So those differences needn't be site preferences. The Ni prefers the site of Pd to that of In by 1.29 eV where the host is grown poorest in Pd, the site of Pd to that of In by 0.70 eV where it is poorest in In, and the site of Pd to that of In by 1.20 eV where it is poorest in Yb. At saturation the heat on Pd is 0.02 eV, with chemical potentials, counted from the elements at 0 K, of −0.09 eV for Ni and −1.10 eV for Pd, in equilibrium with solid YbNiIn₂ from the Materials Project. With little or no cost even then, it may dissolve far beyond the dilute limit, or form a compound that isn't listed.", "With the Ni on Pd, relaxing moves the nearest atoms: 6 In by 0.08 Å inwards; 3 Yb by 0.03 Å inwards. The Ni stays on the site, and as nearest neighbours has 6 In at 2.69 to 2.73 Å and 3 Yb at 2.92 to 3.12 Å. By the cell's stress and the host's bulk modulus, each atom of Ni would shrink the crystal by 5.9 Å³, or 27% of a mean atom's volume. The Ni has next to no moment.", "On In the Ni would change the volume by −12.5 Å³, and has 3 Pd at 2.80 Å, 4 In at 2.82 to 3.24 Å and 5 Yb at 3.16 to 3.32 Å. On Yb it would change the volume by −7.0 Å³, ends 1.47 Å off the site, and has 4 In at 2.66 to 2.75 Å, 1 Yb at 2.72 Å and 2 Pd at 2.87 to 3.14 Å.", "No site between the atoms was calculated. Each cell was relaxed again after the Ni had been pushed 0.3 Å off its place, so that no symmetry could hold it. That lowered the cell's energy by 0.34 eV for the lone Ni on Yb, and the results above are for that form. A lower form may still have been missed. Zero-point motion and the entropy of vibrations are left out.", "The remaining notes are on the crystal's structure and ground state.", "Learned potentials relaxed some other structures of this formula and put them higher, and DFT didn't calculate them, so one may still be lower.", "Spin–orbit coupling takes the ground state's density of states at the Fermi level from 0.73 to 1.71 per eV per atom. So large a change may come from a sharp peak, and is then unreliable."]}, "run_times": {"this_property": ["Choice of a supercell: 3 s on 16 vCPUs (AMD EPYC).", "r²SCAN single point, 11 runs: from 8 s (8 atoms, 864 k-points) to 11 min (48 atoms, 3×3×3 k-mesh, spin-polarised) on 16 vCPUs, summing to 36 min.", "r²SCAN relaxation in a fixed cell, 16 runs (48 atoms, 3×3×3 k-mesh): from 48 s (4 steps) to 16 min (spin-polarised, 10 steps) on 16 vCPUs, summing to 68 min.", "Together these used 28 vCPU-hours.", "Its runs, timed or not, include those on the perfect crystal, but not any shared ones behind its elements' energies and its competing phases."]}}